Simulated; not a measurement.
{"series": "Al(C2H5)(CH3O)*, on the clean faces of conductors", "what_changes": "the face", "about": "These values are gathered from the members' own records, and the series may have further members that aren't given here. A pair of members is compared in the methods that have both. The methods disagree on it if two put it in opposite orders, each by more than any stated margin, and it's otherwise too close to tell if one is within that margin. Signs are counted likewise. A percentage is null where the mean size is within the margin. Agreement between methods doesn't show that they're right.", "quantities": [{"quantity": "the energy of Al(solid) + 3 CH4(g) + H2O(g) → Al(C2H5)(CH3O)* + 3 H2(g), in eV", "methods_and_checks": ["Plane-wave PAW DFT. rev-vdW-DF2 made the structures and vibrations, from starts that learned potentials proposed, and r²SCAN+rVV10, optB88-vdW and RPBE are single points on those structures. optB88-vdW is close kin to rev-vdW-DF2, so their agreement shows little, and RPBE has no dispersion, so it binds large fragments too weakly. A star marks what is adsorbed. Each fragment is alone in its cell on a clean face, where a film that grows is crowded and rough. Energies are electronic, with no zero-point energy unless they say so. Against 9 binding energies of H, O and small molecules on Ru, Rh and Ir, derived from measurements, the mean absolute error was 0.33 eV (29% of the mean size) in rev-vdW-DF2, 0.49 (43%) in r²SCAN+rVV10, 0.33 (29%) in optB88-vdW and 0.29 (25%) in RPBE. In rev-vdW-DF2, all of them were too strong. RPBE's error is mostly that of NH₃ and two alkanes, which it binds too weakly or not at all. In rev-vdW-DF2, 7 differences between them of over 0.2 eV (0.61 on average) were 25% off, and 100% had the right sign. So rev-vdW-DF2 missed our pass mark (0.2 eV and 25%, with differences under 50% off and 85% right in sign). Trends between faces are barely tested. No measured case had a halogen, a precursor or a large ligand, or was on Mo or a compound. In all 26 whole reactions that were checked against tabulated enthalpies (of metal halides, carbonyls and RuO₄), all four methods put the way from the gaseous precursor to the film too far uphill, by a mean 1.6 to 1.9 eV a molecule (47% to 57% of the mean size). Their spread doesn't show this error, and how it's shared among the steps is unknown."], "members": [{"member": "Al₃Ta(110)", "rev-vdW-DF2": 0.28, "r²SCAN+rVV10": 0.41, "optB88-vdW": 0.05, "RPBE": 1.44}, {"member": "D0₂₃-ZrAl₃(110)", "rev-vdW-DF2": 0.07, "r²SCAN+rVV10": 0.24, "optB88-vdW": -0.16, "RPBE": 1.2}], "agreement": {"margin": 0.05, "all methods but RPBE": {"on_each_member's_sign": {"agree": 0, "disagree": 1, "too_close_to_tell": 1}, "on_each_pair's_order": {"agree": 1, "disagree": 0}}, "all methods": {"on_each_member's_sign": {"agree": 0, "disagree": 1, "too_close_to_tell": 1}, "on_each_pair's_order": {"agree": 1, "disagree": 0}}, "r²SCAN+rVV10 against rev-vdW-DF2": {"on_each_member's_sign": {"agree": 2, "disagree": 0}, "on_each_pair's_order": {"agree": 1, "disagree": 0}, "mean_difference": 0.15, "mean_absolute_difference_as_percent_of_the_mean_size": 85.7, "mean_absolute_difference_in_changes_between_members_as_percent_of_their_mean_size": 19.0}, "optB88-vdW against rev-vdW-DF2": {"on_each_member's_sign": {"agree": 0, "disagree": 1, "too_close_to_tell": 1}, "on_each_pair's_order": {"agree": 1, "disagree": 0}, "mean_difference": -0.23, "mean_absolute_difference_as_percent_of_the_mean_size": 131.4, "mean_absolute_difference_in_changes_between_members_as_percent_of_their_mean_size": 0.0}, "RPBE against rev-vdW-DF2": {"on_each_member's_sign": {"agree": 2, "disagree": 0}, "on_each_pair's_order": {"agree": 1, "disagree": 0}, "mean_difference": 1.15, "mean_absolute_difference_as_percent_of_the_mean_size": 654.3, "mean_absolute_difference_in_changes_between_members_as_percent_of_their_mean_size": 14.3}}}]}